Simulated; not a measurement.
{"formula": "AgVF6", "space_group": "R-3m", "property": "band gap", "method": {"name": "HSE06, without phonons or spin–orbit coupling, but for the values that name the coupling", "program": "dft", "known_error": "In our tests on nine compounds of Cu with an early transition metal, HSE06 was usually too wide, by 0.3 eV on average, and in two such oxides of Ag it was within 0.25."}, "notes": ["HSE06's band edges were sought on its k-mesh, at points where the ground state's bands lie at or near their edges, and where its own levels pointed to a narrower gap. So a place that symmetry doesn't fix is usually taken from those bands, and is only rough.", "The change that spin–orbit coupling makes to the gap is from HSE06 made self-consistent with it.", "Coordinates of k are in the reciprocal axes of the conventional cell."], "caution": "The crystal's structure or ground state is in some doubt; see the notes after the results.", "structure": {"cell": {"a": 7.071, "c": 6.917}, "sites": [["Ag", "3a", 0, 0, 0], ["V", "3b", 0, 0, 0.5], ["F", "18h", 0.1178, 0.8822, 0.6514]], "relaxed_in": "r²SCAN", "starting_structure": "a calculated one from the Alexandria database"}, "values": {"band_gap_eV": 3.0, "gap_type": "direct", "valence_top_at": "near k = (0, 0.94, 0.16)", "conduction_bottom_at": "near k = (0, 0.94, 0.16)", "least_direct_gap_eV": 3.0, "band_gap_with_spin_orbit_eV": 2.78, "gap_type_with_spin_orbit": "indirect, but nearly direct", "valence_top_with_spin_orbit_at": "zone-boundary point k = (0, 1, 0.5)", "conduction_bottom_with_spin_orbit_at": "near k = (0, 0, 1.07)", "least_direct_gap_with_spin_orbit_eV": 2.8}, "ground_state": {"method": "r²SCAN", "program": "dft", "energy_above_hull_meV_per_atom": 24, "band_gap_eV": 1.66, "magnetic_order": "none"}, "notes_on_the_results": {"notes": ["The valence bands are as high at the zone-boundary point k = (0, 1, 0.5), to within 0.01 eV.", "The remaining notes are on the crystal's structure and ground state.", "The crystal lies 24 meV per atom above another structure of this formula, one from Alexandria in space group R-3."]}, "run_times": {"this_property": ["HSE06 single point with band energies (8 atoms, 5×5×5 k-mesh, bands at 7 k-points): 11 s on 16 vCPUs (Intel Xeon).", "r²SCAN+SOC single point with band energies (8 atoms, 80 k-points, with a search for the band edges over many further k-points): 9 s on 16 vCPUs (Intel Xeon).", "HSE06+SOC single point with band energies (8 atoms, 5×5×5 k-mesh, bands at 4 k-points): 2.9 min on 16 vCPUs (Intel Xeon).", "Together these used 51 vCPU-minutes."]}}